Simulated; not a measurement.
{"formula": "Y3VO5(OH)3", "space_group": "P2_1/m", "property": "band gap", "method": {"name": "HSE06, without phonons or spin–orbit coupling", "program": "dft", "known_error": "In our tests on seven magnetic oxides of Ti or V, HSE06's gap was 0.9 to 2.2 eV wider than the measured one."}, "notes": ["The least direct gap is taken within one spin.", "HSE06's band edges were sought on its k-mesh, at points where the ground state's bands lie at or near their edges, and where its own levels pointed to a narrower gap. So a place that symmetry doesn't fix is usually taken from those bands, and is only rough.", "Excitations within a partly filled d shell can absorb light far below this gap.", "Coordinates of k are in the reciprocal axes of the conventional cell.", "The remaining notes are on the crystal's structure and ground state.", "r²SCAN+U can choose the wrong magnetic order, or give one to a crystal that really has none.", "A U can give moments to a compound with one d electron that really has none, as it does the metal SrVO₃, and VO₂, whose ions really pair."], "caution": "The crystal's structure or ground state is in some doubt; see the notes after the results.", "values": {"band_gap_eV": 3.6, "gap_type": "indirect, but nearly direct", "valence_top_at": "zone-boundary point k = (0.5, 0, −0.5)", "conduction_bottom_at": "zone-boundary point k = (0.5, 0, 0)", "least_direct_gap_eV": 3.62, "least_direct_gap_at": "near k = (0.4, 0, −0.06)", "sizes_of_the_largest_moments_within_atomic_spheres_μB": {"V": 0.72}}, "structure": {"cell": {"a": 5.538, "b": 10.292, "c": 5.908, "beta": 105.21}, "sites": [["Y", "2e", 0.229, 0.25, 0.2035], ["Y", "4f", 0.3145, 0.0394, 0.6949], ["V", "2e", 0.8125, 0.25, 0.5399], ["O", "2e", 0.4309, 0.25, 0.894], ["O", "2e", 0.9309, 0.25, 0.8361], ["O", "4f", 0.004, 0.6251, 0.5971], ["O", "4f", 0.2715, 0.02, 0.0639], ["O", "4f", 0.4589, 0.6303, 0.5395], ["H", "2e", 0.6104, 0.25, 0.9139], ["H", "4f", 0.1569, 0.5451, 0.0907]], "relaxed_in": "r²SCAN+U (U = 1 eV on V)", "starting_structure": "a calculated one from the Materials Project"}, "ground_state": {"method": "r²SCAN+U", "program": "dft", "energy_above_hull_meV_per_atom": 0, "band_gap_eV": 1.95, "magnetic_order": "ferromagnetic", "kind_of_order_is_decided_in_this_method": false}, "notes_on_the_results": {"notes": ["Both edges belong to the majority spin.", "The remaining notes are on the crystal's structure and ground state.", "The magnetic order is undecided, since the lowest states are too close to rank with confidence.", "The gap depends on the order: in r²SCAN+U and on the same k-points, another state, with opposed spins and no net moment, has a gap that is 0.07 eV wider."]}, "run_times": {"this_property": ["HSE06 single point with band energies (30 atoms, 20 k-points, bands at 7 k-points, spin-polarised): 61 s on 16 vCPUs (AMD EPYC)."]}}